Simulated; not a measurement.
{"formula": "CaMg5P4", "space_group": "P-3m1", "property": "lattice thermal conductivity", "of": {"temperature_K": 600}, "method": {"name": "the phonons' Boltzmann equation with three-phonon, four-phonon and isotope scattering, and wave-like tunnelling between branches, on forces from r²SCAN", "program": "The DFT code, phono3py 4.13 and FourPhonon 1.3, with our own scripts for the force constants", "known_error": "In our test of r²SCAN near 300 K on 7 crystals with such strongly damped phonons, it was typically a factor of 1.4 from the measured value, and mostly too low."}, "notes": ["Ca and Mg are ordered here on sites with like surroundings, over which a real sample may mix them at random. The conductivity is the ordered model's. Scattering by disorder is left out, so the disordered alloy's may be several times lower, above all where it mixes unlike masses.", "The conductivity is a mean over directions, for the perfect lattice as it is at 0 K, whether or not that survives to this temperature.", "The force constants were fitted to the forces in 96 randomly displaced supercells, with Born charges found by perturbation theory with r²SCAN.", "The strongest bonds set the cubic forces' share, which says little of a loosely held atom.", "The carriers' medians are weighted by the heat that each mode carries, and that of the free path needn't be the product of the other two. These medians follow whichever modes still carry the heat, so more scattering can raise them.", "Branches are counted from the lowest at each wavevector.", "The phonons' mesh has 845 wavevectors, and a listed mode's share of the heat is that of all its equivalent wavevectors together. The modes nearest Γ also stand for the longer waves that the mesh misses, so their shares, and those of the lowest frequencies, depend on the mesh. The four-phonon rates are sampled at random, so the lifetime and share of a mode that is scattered mostly that way can be far off.", "Tunnelling between branches is in the conductivity, and is left out of the shares of the heat and of the medians.", "An element's sites are numbered in the order in which the structure lists them.", "Wavevectors q are in the reciprocal axes of the conventional cell.", "The remaining notes are on the crystal's structure and ground state.", "The gap in r²SCAN is typically 20 to 30% too narrow, by our tests."], "caution": "Some of these results are doubtful; see the notes after them.", "structure": {"cell": {"a": 4.188, "c": 13.488}, "sites": [["Ca", "1a", 0, 0, 0], ["Mg", "1b", 0, 0, 0.5], ["Mg", "2d", "1/3", "2/3", 0.1894], ["Mg", "2d", "1/3", "2/3", 0.6709], ["P", "2d", "1/3", "2/3", 0.3864], ["P", "2d", "1/3", "2/3", 0.8684]], "relaxed_in": "r²SCAN", "starting_structure": "a calculated one, made by putting other elements into a structure from the Materials Project or the Crystallography Open Database and relaxing it with the learned potential PET-OMat"}, "values": {"conductivity_W_per_m_K": 1.6, "conductivity_by_axis_W_per_m_K": {"a": 1.6, "b": 1.6, "c": 1.5}, "isotopically_pure_conductivity_W_per_m_K": 1.6, "conductivity_in_100_nm_grains_W_per_m_K": 1.4, "conductivity_by_axis_within_one_100_nm_grain_W_per_m_K": {"a": 1.4, "b": 1.4, "c": 1.4}, "frequency_below_which_heat_is_carried_in_100_nm_grains_cm-1": {"50%": 100, "90%": 278}, "percent_of_heat_by_the_lowest_three_branches_in_100_nm_grains": 42, "lattice_thermal_diffusivity_mm2_per_s": 0.8, "isochoric_heat_capacity_MJ_per_m3_K": 1.96, "heat_carriers": {"median_free_path_nm": 5.8, "median_speed_km_per_s": 3.9, "median_lifetime_ps": 1.4, "percent_of_heat_capacity_that_carries_half_the_heat": 1.1}, "frequency_below_which_heat_is_carried_cm-1": {"50%": 88, "90%": 266}, "percent_of_heat_by_frequency_cm-1": {"0 to 50": 23, "50 to 100": 33, "100 to 150": 20, "150 to 200": 9, "200 to 250": 5, "250 to 300": 3, "300 to 350": 3, "over 350": 4}, "percent_of_heat_by_branch": {"1": 14, "2": 18, "3": 17, "4": 11, "5": 7, "6": 5, "7 to 30": 28}, "modes_that_carry_the_most_heat": [{"branch": 1, "at": "q = (1/13, 0, 1/5)", "equivalent_wavevectors": 6, "frequency_cm-1": 38, "speed_km_per_s": 4.3, "lifetime_ps": 15, "percent_of_heat": 5.3}, {"branch": 2, "at": "q = (1/13, 0, 1/5)", "equivalent_wavevectors": 6, "frequency_cm-1": 39, "speed_km_per_s": 4.4, "lifetime_ps": 14, "percent_of_heat": 5.3}, {"branch": 3, "at": "q = (1/13, 0, 0)", "equivalent_wavevectors": 6, "frequency_cm-1": 51, "speed_km_per_s": 7.2, "lifetime_ps": 3.7, "percent_of_heat": 4.8}, {"branch": 3, "at": "q = (0, 1/13, 1/5)", "equivalent_wavevectors": 6, "frequency_cm-1": 64, "speed_km_per_s": 7.2, "lifetime_ps": 3.7, "percent_of_heat": 3.7}, {"branch": 1, "at": "q = (1/13, 0, 0)", "equivalent_wavevectors": 6, "frequency_cm-1": 27, "speed_km_per_s": 4.0, "lifetime_ps": 7.2, "percent_of_heat": 2.8}, {"branch": 3, "at": "q = (0, 0, 1/5)", "equivalent_wavevectors": 2, "frequency_cm-1": 34, "speed_km_per_s": 6.8, "lifetime_ps": 11, "percent_of_heat": 2.7}, {"branch": 2, "at": "q = (0, 1/13, 2/5)", "equivalent_wavevectors": 6, "frequency_cm-1": 53, "speed_km_per_s": 4.2, "lifetime_ps": 6.7, "percent_of_heat": 1.8}, {"branch": 2, "at": "q = (1/13, 0, 0)", "equivalent_wavevectors": 6, "frequency_cm-1": 29, "speed_km_per_s": 4.2, "lifetime_ps": 3.7, "percent_of_heat": 1.6}], "heat_capacity_weighted_anharmonic_linewidth_percent_of_frequency": 7.1, "that_linewidth_without_four_phonon_scattering_percent": 4.7, "cubic_forces_at_classical_thermal_displacements_percent_of_harmonic": 27, "four_phonon_percent_of_heat_carrying_phonons_scattering": 23, "tunnelling_percent_of_conductivity": 25}, "ground_state": {"method": "r²SCAN", "program": "dft", "energy_above_hull_meV_per_atom": 21, "magnetic_order": "none"}, "notes_on_the_results": {"notes": ["The conductivity would be 29% higher without four-phonon scattering, and unchanged in the relaxation-time approximation.", "Our own correction for the longest sound waves, which phono3py's mesh samples poorly, gives 9% of the conductivity.", "The grains' walls are taken to scatter every phonon. The conductivity in grains includes 0.40 W/(m K) of tunnelling, which was calculated again with the walls' scattering added to the modes' widths. The values by axis within one grain include tunnelling.", "Tunnelling isn't calculated again for the mean values without four-phonon scattering and with one isotope of each element, but is held at 0.40 W/(m K).", "By the fitted force constants, the lowest optical mode at Γ is 89 cm⁻¹, moving the atoms mostly perpendicular to c, with 55% of its kinetic energy on P (33% on P1 and 22% on P2) and 45% on Mg (25% on Mg3 and 21% on Mg2); and the lowest mode of the waves that double the cell, at A, is 44 cm⁻¹, moving the atoms mostly perpendicular to c, with 44% of its kinetic energy on P (30% on P2 and 14% on P1), 33% on Mg (22% on Mg2 and 12% on Mg3) and 23% on Ca. A mode can be low because its atoms are heavy, so these shares needn't show which atom is held most loosely.", "At 600 K its phonons are strongly damped. Heat then also shifts their frequencies, which is left out, and can change the value by a third or more.", "A separate calculation of its harmonic spectrum, by frozen waves, found no imaginary mode at its own wavevectors."]}, "run_times": {"this_property": ["Drawing of randomly displaced supercells: 1 s on 4 vCPUs (AMD EPYC).", "r²SCAN single point, 96 runs: from 6 s (30 atoms, 18 k-points) to 18 s (50 atoms, 24 k-points) on 16 vCPUs, summing to 16 min.", "r²SCAN single point, 4 runs (40 atoms, 2×2×2 k-mesh): 15 to 16 s each on 4 vCPUs (AMD EPYC), summing to 63 s.", "r²SCAN DFPT permittivity and Born charges with their ground state (10 atoms, 98 k-points, further k-points of its own for the field's response): 18 s on 16 vCPUs (AMD EPYC).", "phono3py and FourPhonon, phonon Boltzmann transport with three-phonon scattering and randomly sampled four-phonon processes, after a fit of force constants to given forces (10 atoms, 845 three-phonon q-points): 3.5 min on 16 vCPUs (AMD EPYC).", "Together these used 5.3 vCPU-hours."]}}